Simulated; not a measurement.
{"fragment": "chd", "formula": "C6H8", "covered_by": "Cl*, 6 in the cell, or 6.0 a nm²", "abbreviations": {"chd": "1,3-cyclohexadiene, C6H8"}, "face": "Rh(111)", "about": "Part of a network of reactions for the thermal atomic layer deposition of Rh on itself. The slab was cut from the crystal at rev-vdW-DF2's lattice (a = 3.811 Å), and is 6.6 Å thick, with its lowest 50% of atoms held. In rev-vdW-DF2's tests of this slab with Cl, CO and an adatom, a finer k-mesh than the energies' moved an energy of adsorption by up to 0.01 eV (0.6%), a wider cell (where the site was the same) by 0.04 eV (2.1%), and more held layers by 0.06 eV (3.0%), where the percentages are of those energies' mean size. The clean slab has no moment in rev-vdW-DF2, but r²SCAN+rVV10 has a magnetic state that is 3 meV an atom lower, which isn't used.", "method": "Plane-wave PAW DFT in our DFT code. rev-vdW-DF2 made the structures and vibrations, from starts that learned potentials proposed, and r²SCAN+rVV10, optB88-vdW and RPBE are single points on those structures. optB88-vdW is close kin to rev-vdW-DF2, so their agreement shows little. RPBE has no dispersion, so it binds large fragments too weakly, to the slab and to each other. A star marks what is adsorbed. Energies are electronic, with no zero-point energy unless they say so. PET-MAD ran with D3 dispersion. The slab is Rh64, with its lowest 32 atoms held, in a cell of 1.01 nm² by 25 Å, with a dipole correction. Its k-mesh is 2×2 shifted for structures and 3×3 shifted for energies, which are extrapolated from a Gaussian smearing of 0.2 eV. Each energy had a search for lower electronic states. rev-vdW-DF2's also tested for a magnet, and the other methods have spin only where it found one. In a bond or a structure the slab's atoms are marked (s) and the layer's (l), and z is from the slab's highest atom under the layer alone. Atoms count as bonded within 1.22 times the sum of their covalent radii plus 0.1 Å, and hollows of different stacking aren't told apart. Wavenumbers are with the slab held still, so by the reduced mass the stretch of a bond to one of its atoms is too low, by up to about half where that atom is much the lighter. The layer is held still too, so the stretch of a heavy atom's bond to one of its light atoms can be several times too low. The layer's copies are spectators, and whatever the equation names is added to them. Every structure has that same count, which stay whole on the slab but are arranged anew, and its energy is taken against the layer alone, as its own search arranged it, which needn't be the lowest way. What is added can squeeze the spectators into the rest of a small cell, which can cost more than on a wide face at this coverage. Only a metal atom that is added, bare or in a complex, may bond to spectators, and not if one of its ligands is their like. Any other bond to one counts as another species, and so as another step. Whether such a layer would form, or last at a process's temperature, isn't tested here.", "the_layer_alone_in_rev-vdW-DF2": {"copies_by_their_bonds": {"Cl to 3 Rh": 4, "Cl to 2 Rh": 2}}, "known_errors": ["Against 9 binding energies of H, O and small molecules on Ru, Rh and Ir, derived from measurements, the mean absolute error was 0.33 eV (29% of the mean size) in rev-vdW-DF2, 0.49 (43%) in r²SCAN+rVV10, 0.33 (29%) in optB88-vdW and 0.29 (25%) in RPBE. In rev-vdW-DF2, all of them were too strong. RPBE's error is mostly that of NH₃ and two alkanes, which it binds too weakly or not at all. In rev-vdW-DF2, 7 differences between them of over 0.2 eV (0.61 on average) were 25% off, and 100% had the right sign. So rev-vdW-DF2 missed our pass mark (0.2 eV and 25%, with differences under 50% off and 85% right in sign). Trends between faces are barely tested. No measured case had a halogen, a precursor or a large ligand, or was on Mo or a compound.", "That check is of clean faces. Among spectators only two values were checked, water's binding among O on Ru and CO's barrier to burning among O on Rh (with 0.44 of a layer, against the measured 0.5), and the mean absolute error was 0.18 eV (20% of the mean size) in rev-vdW-DF2, 0.33 (37%) in r²SCAN+rVV10, 0.18 (21%) in optB88-vdW and 0.27 (30%) in RPBE. These are too few for a pass.", "A lower arrangement may exist. A fragment that is no step's reactant has seldom had such a start.", "Of 161 random states and tops on covered faces, a search twice as long from another seed found one lower by over 0.1 eV for 29 (18%), by 1.12 eV at most, and only a higher one for 25. It found one for 1 of the 2 that had none.", "In 14 random cases with no spin in the narrower cells, VASP's r²SCAN+rVV10 gave the saddles' heights over their two ends within 0.008 eV of this program's on average (1.0% of their mean size), and 0.04 eV at worst."], "search": "The learned potential PET-MAD relaxed 72 starts, and then 32 changes to the lowest. Some were set aside, as it broke up (2 starts). Another learned potential relaxed the lowest again. DFT relaxed 5 of the proposed structures.", "reaction": "chd(g) → chd*", "its_energy_eV": {"covered": {"rev-vdW-DF2": -1.2, "r²SCAN+rVV10": -1.48, "optB88-vdW": -1.22, "RPBE": 0.89, "range": "2.37 eV, 198% of their mean size (0.28 eV without RPBE)", "signs": "differ, but only by RPBE's"}, "clean": {"rev-vdW-DF2": -2.4, "r²SCAN+rVV10": -2.81, "optB88-vdW": -2.3, "RPBE": -0.7}}, "rise_from_the_clean_face_eV": {"rev-vdW-DF2": 1.2, "r²SCAN+rVV10": 1.33, "optB88-vdW": 1.09, "RPBE": 1.59, "range": "0.50 eV, 38% of their mean size (0.24 eV without RPBE)", "signs": "agree"}, "in_rev-vdW-DF2": {"bonded": "C to 1 Rh (×4)", "bonded_on_the_clean_face": "C to 1 Rh (×4)", "bonds_to_the_slab_Å": {"C1–Rh(s)": [2.22], "C3–Rh(s)": [2.23], "C5–Rh(s)": [2.13], "C13–Rh(s)": [2.13]}, "own_bonds_Å": {"C1–C3": 1.42, "C3–C5": 1.47, "C5–C7": 1.52, "C7–C10": 1.54, "C1–C13": 1.47, "C10–C13": 1.52}, "bader_charge_e": 0.02, "bader_charges_e": {"C1": -0.09, "C3": -0.09, "C5": -0.08, "C7": 0.04, "C10": 0.04, "C13": -0.08}, "work_function_eV": {"the_layer_alone": 5.45, "with_it": 5.09}, "wavenumbers_cm-1": "134 135 178 197 208 317 364 449 518 536 558 758 793 804 833 840 921 924 957 960 1012 1076 1084 1137 1165 1201 1216 1284 1293 1343 1344 1406 1414 1432 2875 2893 2997 2998 3015 3017 3052 3064", "to_the_nearest_spectators_Å": ["H14–Cl(l) 2.52", "H6–Cl(l) 2.54", "H12–Cl(l) 2.57"], "structure_Å": "C1 0.00 0.00 2.18; H2 -1.04 0.02 2.53; C3 0.71 -1.23 2.17; H4 0.22 -2.14 2.52; C5 2.18 -1.17 2.16; H6 2.65 -2.14 2.35; C7 2.77 -0.09 3.06; H8 3.84 0.05 2.83; H9 2.76 -0.52 4.08; C10 2.00 1.24 3.06; H11 1.63 1.44 4.08; H12 2.66 2.09 2.82; C13 0.77 1.25 2.16; H14 0.16 2.14 2.36; Rh(s) -0.17 -0.90 0.15; Rh(s) 2.50 -0.93 0.07; Rh(s) 1.14 1.42 0.07; Cl(l) -2.35 2.14 2.05; Cl(l) 1.44 -4.35 2.02; Cl(l) 5.05 2.11 1.87"}, "run_times": ["a search for a fragment's layers with the learned potential PET-MAD (80 atoms): 1,320 s on 16 vCPUs (AMD EPYC).", "anneals by molecular dynamics, and relaxations with a learned potential, and not DFT (70 atoms): 82 s on one shared H100.", "relaxations with a learned potential, and not DFT, 2 runs (70 to 84 atoms): 1 to 2 s each on one shared H100.", "rev-vdW-DF2 relaxation of a slab in our DFT code, 9 runs (70 to 84 atoms): 43 to 160 s each on 16 vCPUs (AMD EPYC, Intel Xeon).", "rev-vdW-DF2 single point on a slab in our DFT code, with a search for lower electronic states, 4 runs (70 to 84 atoms): 23 to 310 s each on 16 vCPUs (AMD EPYC).", "a search for a fragment's poses with the learned potential PET-MAD (78 atoms): 771 s on 16 vCPUs (AMD EPYC).", "a search for a fragment's poses among spectators with the learned potential PET-MAD (84 atoms): 337 s on 16 vCPUs (Intel Xeon).", "r²SCAN+rVV10 single point on a slab in our DFT code, with a search for lower electronic states, 2 runs (70 to 84 atoms): 138 to 168 s each on 16 vCPUs (AMD EPYC).", "optB88-vdW single point on a slab in our DFT code, with a search for lower electronic states, 2 runs (70 to 84 atoms): 42 to 89 s each on 16 vCPUs (AMD EPYC).", "RPBE single point on a slab in our DFT code, with a search for lower electronic states, 2 runs (70 to 84 atoms): 34 to 87 s each on 16 vCPUs (AMD EPYC, Intel Xeon).", "rev-vdW-DF2 force constants of an adsorbate by finite differences in our DFT code, 3 runs (84 atoms): 488 to 1,557 s each on 16 vCPUs (AMD EPYC, Intel Xeon)."]}